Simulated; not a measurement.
{"formula": "FeRhIr", "space_group": "I4mm", "property": "plasma frequency and Fermi velocity", "method": {"name": "r²SCAN", "program": "The DFT code and BoltzTraP2 26.3.1", "known_error": "In our tests on 28 metals, its plasma frequencies missed the measured ones by 13% in the median and were mostly too high, most of all in the magnets Fe and FeSn, at 1.7 and 2.6 times the measured."}, "notes": ["BoltzTraP2 interpolated the bands from 1089 irreducible k-points. The sums over the Fermi surface are at 300 K, without spin–orbit coupling, averaged over magnetic domains. The plasma frequency is Drude's, unscreened. All electrons are taken to have one mean free path λ, which isn't calculated. Correlations that make electrons heavier are left out.", "These are the figures of the magnetic order that is given, and can change much with that order.", "The remaining notes are on the crystal's structure and ground state.", "r²SCAN puts the magnetic metals Cr, Fe and Co too low in energy beside many of their compounds, so one that has been made can seem unstable, most of all where that element is among its competing phases.", "r²SCAN can give a metal moments that are too large, or that the real one lacks, and can choose the wrong order."], "structure": {"cell": {"a": 2.721, "c": 10.856}, "sites": [["Fe", "2a", 0, 0, 0], ["Rh", "2a", 0, 0, 0.337], ["Ir", "2a", 0, 0, 0.6595]], "relaxed_in": "r²SCAN", "starting_structure": "a calculated one from the Alexandria database"}, "values": {"plasma_frequency_eV": 4.6, "rms_fermi_velocity_1e5_m_per_s": 3.31, "resistivity_times_mean_free_path_1e-16_ohm_m2": 8.76, "lowest_plasma_frequency_eV": 3.64, "highest_plasma_frequency_eV": 5.01, "resistivity_times_mean_free_path_along_best_axis_1e-16_ohm_m2": 7.7, "resistivity_times_mean_free_path_along_worst_axis_1e-16_ohm_m2": 12.1}, "ground_state": {"method": "r²SCAN", "program": "dft", "energy_above_hull_meV_per_atom": 84, "magnetic_order": "antiferromagnetic"}, "notes_on_the_results": {"notes": ["The plasma frequency is 5.01 eV in the ab plane and 3.64 along c, with a root mean square of 4.60. On their own k-mesh, these sums have 0.99 states per eV and atom at the Fermi level.", "The resistivity times λ is 7.70 × 10⁻¹⁶ Ω m² in the ab plane and 12.1 along c, with a harmonic mean of 8.76."]}, "run_times": {"this_property": ["r²SCAN single point with band energies, 6 runs (6 atoms, 1,200 k-points, spin-polarised): from 15 s (bands at 320 k-points) to 44 s (bands at 545 k-points) on 16 vCPUs, summing to 3.0 min.", "BoltzTraP2, band interpolation and Boltzmann transport, 3 runs (6 atoms, 18 bands): from 7 s (168 irreducible k-points) to 14 s (1,089 irreducible k-points) on 4 vCPUs, summing to 30 s.", "Together these used 51 vCPU-minutes."]}}